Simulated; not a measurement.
{"formula": "Ti3Ir2Zn", "space_group": "P4/mmm", "property": "plasma frequency and Fermi velocity", "method": {"name": "r²SCAN", "program": "The DFT code and BoltzTraP2 26.3.1", "known_error": "In our tests on 28 metals, its plasma frequencies missed the measured ones by 13% in the median and were mostly too high, most of all in the magnets Fe and FeSn, at 1.7 and 2.6 times the measured."}, "notes": ["BoltzTraP2 interpolated the bands from 1320 irreducible k-points. The sums over the Fermi surface are at 300 K, without spin–orbit coupling. The plasma frequency is Drude's, unscreened. All electrons are taken to have one mean free path λ, which isn't calculated. Correlations that make electrons heavier are left out."], "values": {"plasma_frequency_eV": 4.65, "rms_fermi_velocity_1e5_m_per_s": 3.77, "resistivity_times_mean_free_path_1e-16_ohm_m2": 8.98, "lowest_plasma_frequency_eV": 3.0, "highest_plasma_frequency_eV": 5.29, "resistivity_times_mean_free_path_along_best_axis_1e-16_ohm_m2": 7.07, "resistivity_times_mean_free_path_along_worst_axis_1e-16_ohm_m2": 19.6}, "structure": {"cell": {"a": 3.174, "c": 8.937}, "sites": [["Ti", "1a", 0, 0, 0], ["Ti", "2g", 0, 0, 0.3292], ["Ir", "2h", 0.5, 0.5, 0.1667], ["Zn", "1d", 0.5, 0.5, 0.5]], "relaxed_in": "r²SCAN", "starting_structure": "a calculated one from the Alexandria database"}, "ground_state": {"method": "r²SCAN", "program": "dft", "energy_above_hull_meV_per_atom": 72, "magnetic_order": "none"}, "notes_on_the_results": {"notes": ["The plasma frequency is 5.29 eV in the ab plane and 3.00 along c, with a root mean square of 4.65. On their own k-mesh, these sums have 0.87 states per eV and atom at the Fermi level.", "The resistivity times λ is 7.07 × 10⁻¹⁶ Ω m² in the ab plane and 19.6 along c, with a harmonic mean of 8.98."]}, "run_times": {"this_property": ["r²SCAN single point with band energies, 5 runs (6 atoms, 432 k-points): from 13 s (bands at 98 k-points) to 31 s (bands at 320 k-points) on 4 vCPUs (Intel Xeon), summing to 2.0 min.", "r²SCAN single point with band energies, 2 runs (6 atoms, 432 k-points): 6 s (bands at 528 k-points) and 15 s (bands at 1,320 k-points) on 16 vCPUs.", "BoltzTraP2, band interpolation and Boltzmann transport, 4 runs (6 atoms, 6 bands): from 3 s (216 irreducible k-points) to 19 s (1,320 irreducible k-points) on 4 vCPUs (AMD EPYC), summing to 33 s.", "Together these used 16 vCPU-minutes."]}}